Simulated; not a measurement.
{"formula": "CdBeBr4", "space_group": "P-42c", "property": "band gap", "method": {"name": "HSE06, without phonons or spin–orbit coupling, but for the values that name the coupling", "program": "dft"}, "structure": {"cell": {"a": 5.807, "c": 10.43}, "sites": [["Cd", "2e", 0, 0, 0], ["Be", "2b", 0.5, 0, 0.25], ["Br", "8n", 0.2392, 0.2914, 0.636]], "relaxed_in": "r²SCAN+rVV10", "starting_structure": "a calculated one, made by putting other elements into a structure from the Materials Project or the Crystallography Open Database and relaxing it with the learned potential PET-OMat"}, "values": {"band_gap_eV": 4.35, "gap_type": "indirect, but nearly direct", "valence_top_at": "M", "conduction_bottom_at": "Γ", "least_direct_gap_eV": 4.36, "least_direct_gap_at": "Γ", "band_gap_with_spin_orbit_eV": 4.29}, "ground_state": {"method": "r²SCAN+rVV10", "program": "dft", "energy_above_hull_meV_per_atom": 40, "band_gap_eV": 3.59, "magnetic_order": "none"}, "notes_on_the_results": {"notes": ["The gap with spin–orbit coupling is HSE06's, less the 0.06 eV that the coupling takes from the gap in r²SCAN on this structure.", "In r²SCAN the coupling makes the gap direct."], "on_the_method": {"known_error": "In our tests on ten ionic halides to which it gave 4 to 6 eV, HSE06 was 1.1 to 2.6 eV narrower than the measured band gap."}}, "run_times": {"this_property": ["HSE06 single point with band energies (12 atoms, 18 k-points, bands at 5 k-points): 19 s on 16 vCPUs (Intel Xeon).", "r²SCAN single point, 2 runs (12 atoms): 7 s (36 k-points) and 19 s (128 k-points) on 4 vCPUs (Intel Xeon).", "r²SCAN single point with band energies, 2 runs (12 atoms, 36 k-points): 15 s (bands at 23 k-points) and 35 s (bands at 42 k-points) on 4 vCPUs (Intel Xeon).", "r²SCAN+SOC single point with band energies (12 atoms, 36 k-points, with a search for the band edges over many further k-points): 21 s on 16 vCPUs (AMD EPYC).", "Together these used 16 vCPU-minutes.", "Of these, the runs added for a study of the band edges with spin–orbit coupling (methods run: r²SCAN, r²SCAN+SOC) used 11 vCPU-minutes.", "A calculation may also rest on runs that weren't added for it."]}}